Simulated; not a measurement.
{"material": "amorphous SiO₂/largely crystalline HfO₂ with an oxide layer of Pm, at 10.9×10¹⁴ cations/cm²", "family": "thinner and thicker dipole layers between amorphous silica and largely crystalline hafnia", "design": {"dopant": "Pm", "codopant": null, "share": 50, "cations": 12}, "added_cations_1e14_per_cm2": {"Pm": 10.88}, "method": "Learned potentials made this structure. NEP89 quenched the two films, and PET-MAD relaxed them, and then, with every mass set to 25 u, melted the middle of the stack at 5000 K, held it at 3200 K for 4.5 ps, cooled it to 1400 K in 9 ps and then to 100 K, and relaxed it. r²SCAN in our DFT code at 500 eV (PAW, Γ point, dipole correction) then relaxed it for up to 12 steps, towards 0.12 eV/Å. Atoms tagged 0 stayed where the potentials put them, and those tagged 2 moved as one body. The undoped stacks' and crystalline oxides' values were calculated beforehand in our DFT code, with the same PAW files. A threshold shift is the vacuum step of a blank, which is the same stack with a layer of HfO₂, less this stack's. The learned potential is poor for open 4f shells, so it melted La in place of Pm, and only the DFT relaxation tells the two apart. There Pm is trivalent, with its 4f electrons held in the core, so their levels are left out of the gap. The blank's layer has as many cations as this one. What HSE06 adds to the blank is taken from a blank with eight. No cell was tested for whether bonds still join the silica to the hafnia.", "check_against_measurements": "At this dose the method failed its check. With La, Al and Y, mean shifts from the blank were 0.37 V off, where predicting no shift gives 0.29, though the three came out in the measured order. From the stack with no layer, which wasn't the check's zero, they were 0.20 V off. The measured values were interpolated or scaled from other doses, and the other elements and quantities are unchecked at this one. No measured shift was compared for Pm.", "limits": "There is no silicon channel, gate metal or fixed charge, and the layer was put at the interface by hand. The potentials have no explicit long-range electrostatics. PET-MAD's energies favour large dipoles more than r²SCAN's do, so it probably exaggerates differences between layers. The slab's free faces can set its gap. The melt's height is fixed by an assumed volume for each oxide, which the added thickness mostly repeats.", "note": "This is one small glass. Its step scatters from glass to glass by 0.6 to 1.2 V, depending on the layer, so only the mean of many is a prediction. A state's shares are as our DFT code divides it among the atoms, and another division would give other shares.", "caution": "Some of these results are doubtful; see the notes after them.", "zero_of_the_shifts": "The blank only adds HfO₂ to HfO₂, which should shift nothing, yet its vacuum step lies 0.41 ± 0.05 V from that of the stack with no layer, for an unknown cause. So the zero of these shifts is unsure by about that much, and those from the blank were mostly more negative than the measured ones.", "threshold_shift_of_all_cells_V": {"mean": -0.833, "standard_error": 0.078, "cells": 128, "mean_from_the_stack_with_no_layer": -0.423}, "r2SCAN": {"vacuum_step_hafnia_less_silica_eV": -2.118, "slab_gap_eV": 3.336, "highest_filled_state_shares": {"O": 0.95, "Si": 0.03, "Hf": 0.0, "Pm": 0.02}, "lowest_empty_state_shares": {"O": 0.41, "Si": 0.0, "Hf": 0.58, "Pm": 0.01}, "threshold_shift_V": 0.072, "largest_force_left_eV_per_angstrom": 0.101, "dopants": {"Pm": {"effective_coordination_number": 5.66, "oxygen_bond_angstrom": 2.395, "share_of_its_oxygens_on_Si": 0.38, "share_of_its_oxygens_on_Hf": 0.56}}, "Si_O_Si_bridges": 42, "oxygens_on_one_Si": 13, "O_O_bonds": 0}, "structure_from_the_learned_potentials": {"cell_angstrom": [10.5, 10.5, 31.0], "elements": "O O O O Si O O Si O O O Si O O Si O O Si O O O O O O O O O O Si O Si O Si O O Si O Si O O O O Si O Si O O Si O O Si Si Si O O Si O O O O O Si Si O Si Si O Si Si Si O O O O O O O O O O Hf Hf Hf Hf Hf O Hf O O Hf Hf O O O O O O O O Hf O O O Hf Hf O Hf O O Hf Hf O Hf O O Hf O O O O O O Hf O O Hf Hf Hf O O Hf Hf Hf O Hf O O O O O O O O O O O Pm O O Pm O O Pm Pm O O Pm O Pm Pm O O O O O O Pm Pm O O Pm Pm O Pm", "tags": "010000101011000010001100101101100111011101101010101010001111111000110110212121212221211122121222221122121221111222212111122112112111222211111221111111111111111111111111111111", "positions_angstrom": [[1.927, 1.31, 7.783], [8.14, 1.266, 10.963], [3.949, 4.829, 6.012], [0.362, 1.265, 5.662], [1.901, 1.433, 6.15], [4.692, 8.739, 5.528], [3.915, 6.431, 16.325], [2.369, 4.428, 6.142], [9.758, 2.536, 12.631], [0.579, 6.617, 7.586], [4.188, 9.033, 12.073], [4.009, 5.346, 17.53], [9.398, 4.539, 7.363], [5.057, 4.369, 8.212], [8.849, 8.543, 6.207], [2.846, 0.21, 5.636], [0.856, 0.035, 15.449], [0.757, 1.27, 8.899], [10.086, 7.746, 5.486], [2.122, 8.178, 6.007], [8.329, 4.512, 11.116], [1.609, 8.881, 12.032], [7.41, 8.107, 5.574], [7.438, 3.297, 8.588], [4.82, 2.152, 9.33], [5.612, 6.641, 6.821], [5.606, 10.396, 9.677], [3.077, 9.799, 14.235], [5.364, 5.053, 6.782], [4.745, 3.024, 14.073], [4.846, 2.173, 10.965], [6.166, 9.104, 7.646], [8.04, 3.655, 7.111], [3.499, 2.384, 11.828], [10.5, 5.18, 9.68], [8.873, 8.312, 9.395], [9.86, 1.13, 8.095], [9.734, 1.569, 11.344], [6.684, 9.228, 11.819], [0.199, 2.185, 10.154], [2.357, 2.89, 5.588], [10.358, 8.498, 10.061], [9.332, 5.69, 10.752], [6.804, 4.389, 6.3], [3.276, 2.92, 13.386], [1.598, 4.3, 7.597], [4.34, 4.072, 20.323], [5.981, 8.136, 6.338], [5.893, 1.184, 11.696], [1.528, 5.65, 5.387], [2.357, 0.509, 15.081], [9.491, 1.085, 6.508], [5.893, 3.412, 9.172], [8.904, 10.156, 6.056], [3.611, 9.394, 7.834], [0.962, 7.053, 6.068], [7.048, 4.544, 14.637], [8.44, 6.881, 10.027], [5.6, 6.783, 12.195], [1.377, 0.004, 9.775], [5.742, 3.653, 10.829], [0.674, 9.585, 10.904], [6.93, 0.015, 10.699], [8.875, 8.168, 7.782], [4.966, 9.235, 8.725], [0.256, 5.11, 8.101], [4.99, 8.008, 9.834], [5.41, 8.162, 11.429], [3.306, 9.262, 6.234], [2.918, 8.736, 12.978], [8.005, 9.603, 9.775], [8.444, 2.309, 6.288], [2.496, 6.555, 25.551], [2.874, 7.935, 20.588], [2.492, 1.306, 25.554], [8.39, 2.594, 17.17], [5.994, 8.995, 25.61], [9.629, 5.355, 21.975], [4.241, 1.345, 23.6], [6.347, 7.597, 15.088], [9.495, 5.184, 24.08], [4.244, 2.599, 25.184], [0.745, 7.847, 25.181], [8.16, 1.563, 21.583], [7.743, 7.848, 25.181], [0.143, 3.63, 19.244], [0.961, 1.176, 21.434], [0.716, 6.091, 19.836], [7.743, 1.348, 23.599], [0.744, 2.597, 25.182], [0.623, 4.378, 21.127], [2.495, 8.996, 25.613], [7.87, 1.308, 14.395], [0.746, 4.069, 23.793], [0.74, 1.347, 23.598], [2.495, 3.747, 25.611], [9.493, 6.552, 25.552], [7.742, 6.598, 23.597], [2.402, 5.421, 21.915], [2.013, 7.451, 18.677], [5.992, 6.554, 25.551], [9.494, 3.743, 25.605], [0.317, 8.491, 19.083], [2.497, 10.434, 24.085], [0.499, 4.606, 17.394], [5.994, 1.306, 25.554], [5.994, 5.184, 24.08], [9.632, 0.052, 21.951], [8.582, 8.049, 17.666], [7.253, 6.885, 21.527], [4.408, 9.578, 20.856], [7.744, 9.321, 23.794], [5.994, 10.434, 24.084], [9.495, 8.992, 25.605], [5.995, 3.746, 25.608], [9.292, 6.88, 19.092], [4.242, 6.596, 23.594], [1.016, 0.984, 19.449], [5.946, 10.403, 21.902], [2.338, 10.233, 21.95], [9.058, 5.254, 17.837], [4.244, 4.069, 23.794], [4.244, 7.846, 25.182], [0.747, 6.665, 17.198], [8.252, 1.367, 19.599], [7.745, 2.599, 25.182], [0.029, 8.943, 16.827], [4.408, 2.558, 21.604], [4.244, 9.319, 23.795], [2.175, 8.838, 17.252], [9.924, 1.787, 18.373], [4.13, 6.056, 21.056], [9.496, 10.434, 24.082], [0.748, 9.32, 23.795], [2.495, 5.184, 24.081], [7.744, 4.07, 23.792], [5.491, 7.762, 21.133], [9.835, 2.637, 21.531], [2.128, 2.802, 21.533], [4.916, 9.44, 18.912], [2.642, 4.4, 13.455], [9.495, 1.302, 25.554], [0.743, 6.595, 23.597], [8.877, 7.9, 20.883], [2.669, 4.378, 17.558], [5.893, 5.378, 21.994], [0.637, 8.069, 21.623], [10.092, 6.18, 12.108], [2.23, 1.858, 14.135], [4.926, 5.758, 14.096], [7.521, 5.968, 19.804], [3.996, 1.12, 20.372], [7.614, 9.443, 14.299], [4.421, 8.827, 16.392], [5.39, 4.514, 17.405], [9.504, 0.068, 17.352], [8.213, 6.168, 15.839], [6.347, 10.218, 16.147], [6.868, 3.694, 19.093], [6.256, 2.29, 15.882], [6.441, 2.632, 21.327], [10.339, 4.614, 15.438], [3.41, 0.782, 16.28], [2.92, 7.306, 13.704], [0.758, 2.525, 16.995], [5.666, 1.84, 18.098], [7.399, 3.227, 12.596], [7.087, 10.223, 18.33], [10.246, 0.079, 11.81], [3.84, 6.274, 18.915], [3.16, 1.979, 18.313], [0.944, 5.98, 13.78], [9.579, 8.177, 15.175], [9.994, 2.137, 14.998]]}, "structure_after_r2SCAN": {"cell_angstrom": [10.5, 10.5, 31.0], "elements": "O O O O Si O O Si O O O Si O O Si O O Si O O O O O O O O O O Si O Si O Si O O Si O Si O O O O Si O Si O O Si O O Si Si Si O O Si O O O O O Si Si O Si Si O Si Si Si O O O O O O O O O O Hf Hf Hf Hf Hf O Hf O O Hf Hf O O O O O O O O Hf O O O Hf Hf O Hf O O Hf Hf O Hf O O Hf O O O O O O Hf O O Hf Hf Hf O O Hf Hf Hf O Hf O O O O O O O O O O O Pm O O Pm O O Pm Pm O O Pm O Pm Pm O O O O O O Pm Pm O O Pm Pm O Pm", "tags": "010000101011000010001100101101100111011101101010101010001111111000110110212121212221211122121222221122121221111222212111122112112111222211111221111111111111111111111111111111", "positions_angstrom": [[1.927, 1.31, 7.783], [8.061, 1.274, 10.833], [3.949, 4.829, 6.012], [0.362, 1.265, 5.662], [1.901, 1.433, 6.15], [4.692, 8.739, 5.528], [3.781, 6.268, 15.976], [2.369, 4.428, 6.142], [9.62, 2.548, 12.493], [0.579, 6.617, 7.586], [4.104, 8.956, 11.881], [3.778, 5.102, 17.093], [9.398, 4.539, 7.363], [5.057, 4.369, 8.212], [8.849, 8.543, 6.207], [2.846, 0.21, 5.636], [0.677, -0.022, 15.043], [0.757, 1.27, 8.899], [10.086, 7.746, 5.486], [2.122, 8.178, 6.007], [8.286, 4.506, 11.071], [1.508, 8.847, 11.973], [7.41, 8.107, 5.574], [7.438, 3.297, 8.588], [4.86, 2.119, 9.236], [5.612, 6.641, 6.821], [5.544, 10.386, 9.691], [3.035, 9.87, 13.995], [5.364, 5.053, 6.782], [4.585, 3.007, 13.883], [4.798, 2.136, 10.871], [6.166, 9.104, 7.646], [8.04, 3.655, 7.111], [3.392, 2.346, 11.631], [10.487, 5.184, 9.678], [8.825, 8.288, 9.387], [9.86, 1.13, 8.095], [9.648, 1.576, 11.225], [6.607, 9.204, 11.81], [0.186, 2.206, 10.118], [2.357, 2.89, 5.588], [10.314, 8.501, 10.011], [9.305, 5.671, 10.75], [6.804, 4.389, 6.3], [3.134, 2.927, 13.163], [1.598, 4.3, 7.597], [4.019, 3.696, 19.787], [5.981, 8.136, 6.338], [5.837, 1.18, 11.664], [1.528, 5.65, 5.387], [2.184, 0.524, 14.798], [9.491, 1.085, 6.508], [5.899, 3.404, 9.146], [8.904, 10.156, 6.056], [3.611, 9.394, 7.834], [0.962, 7.053, 6.068], [6.856, 4.507, 14.295], [8.405, 6.862, 10.021], [5.545, 6.706, 12.062], [1.364, 0.005, 9.765], [5.684, 3.624, 10.797], [0.605, 9.589, 10.856], [6.879, 0.004, 10.676], [8.875, 8.168, 7.782], [4.966, 9.235, 8.725], [0.256, 5.11, 8.101], [5.037, 7.949, 9.741], [5.376, 8.095, 11.338], [3.306, 9.262, 6.234], [2.858, 8.72, 12.827], [7.938, 9.56, 9.786], [8.444, 2.309, 6.288], [2.106, 6.229, 24.973], [2.572, 7.696, 20.078], [2.102, 0.98, 24.976], [8.161, 2.63, 16.749], [5.604, 8.669, 25.032], [9.175, 5.033, 21.412], [3.851, 1.019, 23.022], [6.159, 7.499, 14.839], [9.105, 4.858, 23.502], [3.854, 2.272, 24.606], [0.355, 7.521, 24.604], [7.852, 1.32, 21.045], [7.353, 7.522, 24.604], [-0.111, 3.495, 18.743], [0.602, 0.917, 20.866], [0.364, 5.988, 19.37], [7.353, 1.022, 23.021], [0.354, 2.271, 24.605], [0.263, 4.185, 20.604], [2.105, 8.67, 25.036], [7.68, 1.26, 14.116], [0.356, 3.743, 23.216], [0.35, 1.02, 23.02], [2.105, 3.421, 25.034], [9.103, 6.226, 24.974], [7.352, 6.271, 23.019], [2.052, 5.126, 21.358], [1.771, 7.241, 18.094], [5.602, 6.228, 24.974], [9.104, 3.417, 25.027], [0.036, 8.288, 18.471], [2.107, 10.108, 23.507], [0.27, 4.442, 16.844], [5.604, 0.979, 24.976], [5.604, 4.858, 23.503], [9.26, -0.223, 21.38], [8.248, 8.014, 17.222], [6.959, 6.555, 20.959], [4.1, 9.234, 20.2], [7.354, 8.995, 23.216], [5.604, 10.108, 23.506], [9.105, 8.666, 25.027], [5.605, 3.42, 25.031], [8.94, 6.764, 18.583], [3.852, 6.269, 23.017], [0.651, 0.779, 18.894], [5.509, 10.121, 21.349], [1.884, 9.915, 21.388], [8.96, 5.298, 17.22], [3.854, 3.742, 23.216], [3.854, 7.52, 24.604], [0.861, 6.368, 16.5], [7.915, 1.135, 19.086], [7.355, 2.272, 24.604], [-0.208, 8.972, 16.391], [4.039, 2.123, 21.042], [3.854, 8.993, 23.217], [1.962, 8.725, 16.809], [9.537, 1.713, 17.908], [3.805, 5.757, 20.557], [9.106, 10.108, 23.504], [0.358, 8.994, 23.217], [2.105, 4.857, 23.504], [7.354, 3.744, 23.215], [5.186, 7.445, 20.603], [9.51, 2.388, 20.971], [1.808, 2.501, 20.978], [4.732, 9.07, 18.31], [2.58, 4.442, 13.212], [9.105, 0.976, 24.977], [0.353, 6.269, 23.019], [8.586, 7.639, 20.445], [2.448, 4.131, 17.057], [5.573, 5.047, 21.411], [0.36, 7.86, 21.035], [10.047, 6.187, 12.102], [2.051, 1.883, 13.877], [4.819, 5.65, 13.867], [7.23, 5.698, 19.217], [3.595, 0.761, 19.744], [7.408, 9.408, 14.098], [4.192, 8.659, 15.906], [5.135, 4.245, 16.989], [9.151, 0.054, 16.743], [8.046, 6.145, 15.326], [6.003, 10.168, 15.693], [6.347, 3.426, 18.768], [6.056, 2.199, 15.556], [6.073, 2.301, 20.841], [10.17, 4.409, 14.927], [3.14, 0.768, 16.064], [2.901, 7.355, 13.67], [0.533, 2.344, 16.598], [5.537, 1.613, 17.693], [7.319, 3.164, 12.452], [6.75, 10.086, 17.797], [10.163, 0.098, 11.728], [3.53, 5.974, 18.492], [2.617, 1.909, 17.912], [0.95, 5.952, 13.713], [9.378, 8.117, 14.804], [9.784, 1.974, 14.677]]}, "notes_on_the_results": {"known_limit": "Where our DFT code holds a lanthanide's 4f shell in the core, it uses pslibrary's PAW files with an added f projector. That projector was set by agreement with VASP, so a repeat in VASP isn't wholly independent. "}, "run_times": ["melt and quench of 2 cells with the learned potential PET-MAD, 64 runs (174 atoms): 4,081 to 6,000 s each on 4 vCPUs (AMD EPYC).", "r²SCAN relaxation in our DFT code, 128 runs (174 atoms): 169 to 997 s each on 16 vCPUs (AMD EPYC, Intel Xeon).", "HSE06 single point in our DFT code, 4 runs (174 atoms): 548 to 1,548 s each on 16 vCPUs (AMD EPYC, Intel Xeon)."]}